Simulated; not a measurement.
{"formula": "C22H28N2O4", "space_group": "P-1", "property": "effective masses", "method": {"name": "r²SCAN+rVV10 without spin–orbit coupling or phonons, as the bare bands' conductivity masses, averaged over each edge's carriers at 300 K", "program": "The DFT code and BoltzTraP2 26.3.1"}, "notes": ["A carrier's mass is the harmonic mean over directions.", "The distance to the next band is the least at one k-point, among the states within 0.1 eV of the edge.", "A density-of-states mass gives the effective density of states at 300 K, and can lie under the conductivity mass where a band isn't parabolic.", "Coordinates of k are in the reciprocal axes of the conventional cell.", "The remaining notes are on the crystal's structure and ground state.", "In a crystal of molecules, the gap in r²SCAN+rVV10 was typically 35 to 45% narrower than by G₀W₀ in our tests."], "structure": {"cell": {"a": 6.761, "b": 6.849, "c": 10.541, "alpha": 92.81, "beta": 99.28, "gamma": 101.68}, "sites": [["C", "2i", 0.012, 0.1618, 0.3465], ["C", "2i", 0.052, 0.6609, 0.677], ["C", "2i", 0.1042, 0.5003, 0.0399], ["C", "2i", 0.1163, 0.0234, 0.701], ["C", "2i", 0.1532, 0.2936, 0.0363], ["C", "2i", 0.2485, 0.6674, 0.7488], ["C", "2i", 0.2687, 0.5454, 0.4224], ["C", "2i", 0.3084, 0.0308, 0.7719], ["C", "2i", 0.363, 0.7662, 0.4405], ["C", "2i", 0.3775, 0.8539, 0.7964], ["C", "2i", 0.4195, 0.1396, 0.132], ["H", "2i", 0.0395, 0.1876, 0.0766], ["H", "2i", 0.0653, 0.1609, 0.6816], ["H", "2i", 0.1089, 0.5557, 0.1398], ["H", "2i", 0.1616, 0.1657, 0.403], ["H", "2i", 0.1455, 0.2388, 0.9358], ["H", "2i", 0.2242, 0.6025, 0.0027], ["H", "2i", 0.2757, 0.477, 0.5144], ["H", "2i", 0.29, 0.8435, 0.5066], ["H", "2i", 0.3205, -0.0086, 0.1005], ["H", "2i", 0.3453, 0.4663, 0.3585], ["H", "2i", 0.3472, 0.8322, 0.3482], ["H", "2i", 0.4088, 0.1734, 0.8089], ["H", "2i", 0.4524, 0.5373, 0.8243], ["H", "2i", 0.4737, 0.2094, 0.5206], ["O", "2i", 0.0587, 0.5257, 0.3636], ["O", "2i", 0.3079, 0.4954, 0.7692], ["N", "2i", 0.3577, 0.3012, 0.1074]], "relaxed_in": "r²SCAN+rVV10", "starting_structure": "a measured one from the Crystallography Open Database"}, "values": {"electron_mass_mₑ": 12, "electron_masses_by_direction_mₑ": {"at 8° from the normal to the bc plane": 6.8, "at 19° from b": 15, "at 14° from [011]": 28}, "electron_density_of_states_mass_mₑ": 9.5, "effective_density_of_conduction_states_at_300_K_per_cm3": 7.3e+20, "conduction_bottom_at": "zone-boundary point k = (0.5, 0, −0.5)", "distance_to_the_next_conduction_band_eV": 0.01, "hole_mass_mₑ": 7.2, "hole_masses_by_direction_mₑ": {"at 6° from the normal to the ac plane": 3.5, "at 12° from [101]": 13, "at 14° from [10−1]": 19}, "hole_density_of_states_mass_mₑ": 8.7, "effective_density_of_valence_states_at_300_K_per_cm3": 6.4e+20, "valence_top_at": "zone-boundary point k = (0.5, −0.5, 0)", "distance_to_the_next_valence_band_eV": 0.0}, "ground_state": {"method": "r²SCAN+rVV10", "program": "dft", "energy_above_hull_meV_per_atom": 173, "magnetic_order": "none"}, "notes_on_the_results": {"on_the_method": {"known_error": "We have no test on crystals of molecules or on bands as narrow as its electrons' and holes', whose masses depend strongly on the functional, and whose real carriers often hop as small polarons."}}, "run_times": {"this_property": ["r²SCAN+rVV10 single point with band energies, 6 runs (56 atoms, 24 k-points): from 8 s (bands at 2 k-points) to 35 s (bands at 320 k-points) on 16 vCPUs (AMD EPYC), summing to 2.1 min.", "BoltzTraP2, band interpolation and Boltzmann transport (56 atoms, 4 bands, 375 irreducible k-points): 5 s on 4 vCPUs (AMD EPYC).", "Together these used 34 vCPU-minutes."]}}